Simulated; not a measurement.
{"formula": "La3AuSi3", "space_group": "Imm2", "property": "electric field gradients and quadrupole couplings", "method": {"name": "r²SCAN", "program": "dft", "known_error": "These runs use the DFT code's usual PAW data, as the ground state did."}, "notes": ["The gradients are for atoms at rest. Vzz is the tensor's principal value of largest size. A coupling is the size of eQVzz/h, for the isotope's tabulated quadrupole moment Q (Stone, IAEA, INDC(NDS)-0833, 2021). A site's number counts its element's sites in the structure's order.", "Spin–orbit coupling is left out, which can move the gradients at and beside Au. In our tests it moved some heavy elements' by next to nothing, and Bi's in Bi₂Se₃ by over half.", "The gradients are those of the magnetic state, whose order, uneven filling of the orbitals or slight distortion can give a site a gradient or an asymmetry that the structure's symmetry forbids. Where it makes a site's atoms differ, the largest is given. An NQR line leaves out the hyperfine field of that order, which would split it.", "The remaining notes are on the crystal's structure and ground state.", "r²SCAN can give a metal moments that are too large, or that the real one lacks, and can choose the wrong order."], "values": {"sites": {"La1": {"Vzz_1e21_V_per_m2": -2.16, "asymmetry": 0.7, "isotope": "139La", "quadrupole_coupling_size_MHz": 10.8, "highest_NQR_line_MHz": 2.18}, "La2": {"Vzz_1e21_V_per_m2": 6.05, "asymmetry": 0.27, "isotope": "139La", "quadrupole_coupling_size_MHz": 30.1, "highest_NQR_line_MHz": 6.41}, "La3": {"Vzz_1e21_V_per_m2": 3.4, "asymmetry": 0.18, "isotope": "139La", "quadrupole_coupling_size_MHz": 16.9, "highest_NQR_line_MHz": 3.61}, "Au": {"Vzz_1e21_V_per_m2": 36.4, "asymmetry": 0.01, "Vzz_axis": "along b", "isotope": "197Au", "quadrupole_coupling_size_MHz": 481, "highest_NQR_line_MHz": 240}, "Si1": {"Vzz_1e21_V_per_m2": 3.03, "asymmetry": 0.77}, "Si2": {"Vzz_1e21_V_per_m2": -1.52, "asymmetry": 0.12}, "Si3": {"Vzz_1e21_V_per_m2": 3.45, "asymmetry": 0.8}}}, "structure": {"cell": {"a": 4.17, "b": 4.453, "c": 18.867}, "sites": [["La", "2a", 0, 0, 0], ["La", "2a", 0, 0, 0.3709], ["La", "2b", 0, 0.5, 0.6805], ["Au", "2b", 0, 0.5, 0.2482], ["Si", "2a", 0, 0, 0.5466], ["Si", "2a", 0, 0, 0.8244], ["Si", "2b", 0, 0.5, 0.1185]], "relaxed_in": "r²SCAN", "starting_structure": "a calculated one, made by putting other elements into a structure from the Materials Project or the Crystallography Open Database and relaxing it with the learned potential PET-OMat"}, "ground_state": {"method": "r²SCAN", "program": "dft", "energy_above_hull_meV_per_atom": 28, "magnetic_order": "antiferromagnetic"}, "notes_on_the_results": {"notes": ["By Löwdin's projections in the DFT code, Au's d orbitals hold 9.52 electrons, and dxy + dx²−y² − (dxz + dyz)/2 − dz² is −0.05, with z along the axis of Vzz. These counts move charge from anions to cations, so they compare only between sites with like neighbours, and to about 0.03 electron. A positive imbalance makes Vzz more positive, but uneven p orbitals, which aren't counted, often outweigh it.", "The gradient at Au is less sure than the known error says. Those of linear gold(I) were 11 to 38% too small, and those of square-planar gold(III) up to 1.9 mm/s off, most of all where the measured one is near zero.", "At La1, La2, La3, Si1, Si2 and Si3, a coarser mesh of k-points may change the gradient by up to a quarter, or by 0.04 × 10²¹ V/m² where it is small."]}, "run_times": {"this_property": ["r²SCAN single point with electric field gradients (14 atoms, 546 k-points, spin-polarised): 93 s on 16 vCPUs (Intel Xeon).", "r²SCAN single point with electric field gradients on a coarser k-mesh as a check (14 atoms, 252 k-points, spin-polarised): 6.5 min on 4 vCPUs (Intel Xeon).", "r²SCAN single point (14 atoms, 256 k-points, spin-polarised): 62 s on 16 vCPUs (AMD EPYC).", "Together these used 67 vCPU-minutes."]}}